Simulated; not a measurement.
{"formula": "ZnH2C4O4", "space_group": "C2/c", "property": "elastic stiffness", "method": {"name": "r²SCAN, from the stresses under strains of about 1% with the atoms relaxed, at 0 K", "program": "dft", "known_error": "In our tests of r²SCAN on semiconductors and insulators without moments, the bulk modulus was typically 6% from the measured one (167 crystals), and the shear modulus 4%, mostly too high (57)."}, "notes": ["The constants are the independent ones, in Voigt's notation, with x along a and y in the plane of a and b.", "The first three moduli are a polycrystal's, as Hill's means of Reuss's and Voigt's bounds, and they give the sound speeds and the Debye temperature. The hydrostatic bulk modulus is a single crystal's, in the limit of zero pressure. The minimum conductivity is Cahill's estimate of what vibrations alone would carry in the same solid fully disordered, at high temperature, and isn't the crystal's.", "Cahill's estimate counts every atom, as if the stiff vibrations within a molecule carried heat like the rest, so it may be far too high.", "An elastically stable crystal can still have unstable vibrations.", "The remaining notes are on the crystal's structure and ground state.", "The gap in r²SCAN is typically 20 to 30% too narrow, by our tests."], "caution": "Some of these results are doubtful; see the notes after them.", "values": {"bulk_modulus_GPa": 16.1, "shear_modulus_GPa": 11.4, "young_modulus_GPa": 27.7, "poisson_ratio": 0.21, "elastically_stable": true, "elastic_constants_GPa": {"C11": 88.3, "C12": 23.0, "C13": 23.6, "C22": 16.7, "C23": 3.0, "C33": 20.9, "C44": 11.1, "C55": 23.4, "C66": 25.2, "C15": -22.9, "C25": 4.3, "C35": -11.1, "C46": 1.9}, "density_g_per_cm3": 2.49, "hydrostatic_bulk_modulus_GPa": 7.1, "bulk_modulus_bounds_GPa": [7.1, 25.0], "shear_modulus_bounds_GPa": [5.9, 17.0], "universal_anisotropy_index": 12, "bulk_over_shear_modulus": 1.4, "young_moduli_along_x_y_z_GPa": [18.2, 4.7, 13.2], "linear_compressibilities_along_x_y_z_per_TPa": [-50.2, 129, 63.4], "longitudinal_sound_speed_km_per_s": 3.55, "transverse_sound_speed_km_per_s": 2.15, "mean_sound_speed_km_per_s": 2.37, "debye_temperature_K": 318, "minimum_lattice_thermal_conductivity_W_per_m_K": 0.89}, "structure": {"cell": {"a": 8.241, "b": 5.296, "c": 11.351, "beta": 104.6}, "sites": [["Zn", "4e", 0, 0.1531, 0.25], ["H", "8f", 0.0827, 0.3042, 0.031], ["C", "8f", 0.2007, 0.2109, 0.0348], ["C", "8f", 0.2486, 0.0019, 0.6216], ["O", "8f", 0.1193, 0.3775, 0.3791], ["O", "8f", 0.1569, 0.0577, 0.6922]], "relaxed_in": "r²SCAN", "starting_structure": "a measured one from the Crystallography Open Database"}, "ground_state": {"method": "r²SCAN", "program": "dft", "energy_above_hull_meV_per_atom": 189, "magnetic_order": "none"}, "notes_on_the_results": {"notes": ["The crystal is so anisotropic that its polycrystal's moduli are only a rough guide."]}, "run_times": {"this_property": ["r²SCAN relaxation in a fixed cell for the elastic constants, 9 runs (22 atoms, 100 k-points): from 7 s (1 step) to 32 s (8 steps) on 16 vCPUs (AMD EPYC), summing to 3.0 min."]}}